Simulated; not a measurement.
{"material": "amorphous SiO₂/largely crystalline HfO₂ with an oxide layer of 50% Be and 50% V", "family": "dipole layers between amorphous silica and largely crystalline hafnia", "design": {"dopant": "V", "codopant": "Be", "share": 50}, "added_cations_1e14_per_cm2": {"Be": 3.63, "V": 3.63}, "method": "Learned potentials made this structure. NEP89 quenched the two films, and PET-MAD relaxed them, and then, with every mass set to 25 u, melted the middle of the stack at 5000 K, held it at 3200 K for 4.5 ps, cooled it to 1400 K in 9 ps and then to 100 K, and relaxed it. r²SCAN at 500 eV (PAW, Γ point, dipole correction) then relaxed it for up to 12 steps, towards 0.12 eV/Å. Atoms tagged 0 stayed where the potentials put them, and those tagged 2 moved as one body. The undoped stacks' and crystalline oxides' values were calculated beforehand in the DFT code, with the same PAW files. A threshold shift is the vacuum step of a blank, which is the same stack with a layer of HfO₂, less this stack's.", "check_against_measurements": "This method missed its check: for six elements, differences between mean shifts were 0.32 V off, where 0.25 was allowed and predicting no change gives 0.44. That supports a large change's direction, and not its size. The other quantities are unchecked. No measured shift was compared for Be. No measured shift was compared for V.", "limits": "There is no silicon channel, gate metal or fixed charge, and the layer was put at the interface by hand. The potentials have no explicit long-range electrostatics. PET-MAD's energies favour large dipoles more than r²SCAN's do, so it probably exaggerates differences between layers. The slab's free faces can set its gap. The melt's height is fixed by an assumed volume for each oxide, which the added thickness mostly repeats.", "note": "This is one small glass. Its step scatters from glass to glass by 0.6 to 1.2 V, depending on the layer, so only the mean of many is a prediction. A state's shares are as the DFT code divides it among the atoms, and another division would give other shares.", "zero_of_the_shifts": "The blank only adds HfO₂ to HfO₂, which should shift nothing, yet its vacuum step lies 0.26 ± 0.05 V from that of the stack with no layer, for an unknown cause. So the zero of these shifts is unsure by about that much, and those from the blank were mostly more negative than the measured ones.", "threshold_shift_of_all_cells_V": {"mean": 0.004, "standard_error": 0.084, "cells": 123, "mean_from_the_stack_with_no_layer": 0.261}, "r2SCAN": {"vacuum_step_hafnia_less_silica_eV": -1.374, "slab_gap_eV": 2.001, "highest_filled_state_shares": {"O": 0.95, "Si": 0.0, "Hf": 0.05, "V": 0.0, "Be": 0.0}, "lowest_empty_state_shares": {"O": 0.28, "Si": 0.01, "Hf": 0.01, "V": 0.7, "Be": 0.0}, "threshold_shift_V": -0.271, "largest_force_left_eV_per_angstrom": 0.092, "dopants": {"Be": {"effective_coordination_number": 3.0, "oxygen_bond_angstrom": 1.56, "share_of_its_oxygens_on_Si": 0.55, "share_of_its_oxygens_on_Hf": 0.27}, "V": {"effective_coordination_number": 3.76, "oxygen_bond_angstrom": 1.697, "share_of_its_oxygens_on_Si": 0.21, "share_of_its_oxygens_on_Hf": 0.43}}, "Si_O_Si_bridges": 42, "oxygens_on_one_Si": 12, "O_O_bonds": 0}, "structure_from_the_learned_potentials": {"cell_angstrom": [10.5, 10.5, 29.0], "elements": "O O O O O O Si Si Si O O O Si O Si Si Si Si O O O O O Si O O O Si O O Si O O O Si O O O Si O O Si O O O O O Si Si O Si O O O O O Si O O Si O Si O Si Si Si O O Si O O O O Hf Hf O Hf Hf O O Hf O O O Hf O O O O O O O Hf O Hf O O O O O Hf Hf O O O Hf Hf Hf O Hf O Hf O O O Hf O Hf O O O O O Hf O O O O O Hf O O Hf O Hf O O O Hf O O Hf Hf O V Be O O O O Be O V O O O Be O O Be V O O V O O", "tags": "1100110000001101000110000111010110110110110000010000101110000101010101111222211212222121212221212122212221121111211212122121111222121111111122121111111111111111111111", "positions_angstrom": [[3.008, 4.161, 13.126], [3.117, 5.502, 10.781], [2.245, 6.961, 6.061], [9.739, 0.756, 5.275], [0.139, 1.271, 10.865], [7.123, 10.237, 10.167], [4.377, 3.445, 6.843], [8.325, 4.834, 6.623], [2.793, 5.748, 6.99], [3.972, 4.904, 6.21], [1.731, 2.239, 8.913], [9.006, 8.667, 5.602], [3.005, 2.62, 12.552], [0.944, 9.833, 12.551], [6.05, 4.673, 8.851], [7.561, 0.329, 11.597], [5.438, 9.182, 6.679], [8.047, 7.608, 6.4], [8.058, 1.578, 7.046], [2.152, 2.943, 11.226], [3.822, 7.954, 10.512], [2.16, 9.079, 7.812], [0.265, 2.458, 6.851], [9.608, 6.411, 8.634], [4.755, 3.789, 8.403], [6.951, 3.914, 9.982], [0.733, 5.314, 12.038], [10.499, 10.228, 11.307], [3.973, 8.956, 6.004], [8.714, 4.339, 11.963], [6.451, 1.424, 6.923], [7.662, 1.945, 11.597], [4.44, 2.013, 12.281], [10.213, 9.863, 7.482], [9.975, 4.893, 11.118], [10.43, 3.729, 10.093], [1.187, 9.284, 5.404], [5.486, 6.011, 9.58], [0.625, 4.904, 16.36], [9.506, 5.06, 7.736], [9.45, 6.125, 10.207], [2.351, 5.349, 12.192], [5.422, 9.258, 8.322], [1.712, 4.614, 7.462], [3.032, 2.526, 6.729], [6.487, 8.022, 6.273], [5.645, 2.652, 6.211], [3.943, 6.544, 9.81], [9.346, 2.083, 6.185], [3.34, 6.514, 8.302], [2.411, 8.58, 6.276], [6.914, 4.845, 7.47], [3.518, 9.978, 12.581], [8.411, 7.38, 8.008], [0.429, 9.382, 9.984], [8.975, 10.102, 11.878], [0.961, 2.506, 10.281], [0.404, 7.352, 8.405], [8.251, 6.157, 5.686], [1.647, 2.975, 7.484], [6.047, 0.08, 6.12], [2.172, 10.451, 13.433], [5.942, 1.275, 8.456], [7.386, 3.531, 11.487], [10.173, 9.781, 5.861], [5.735, 10.444, 9.36], [8.738, 3.546, 5.702], [4.613, 10.494, 10.528], [0.667, 8.96, 8.426], [6.239, 4.002, 12.573], [6.347, 10.499, 12.702], [9.047, 1.782, 16.563], [1.911, 0.016, 17.663], [2.092, 4.464, 22.193], [9.089, 4.458, 22.199], [0.34, 0.322, 21.901], [0.345, 7.047, 23.294], [7.344, 8.824, 19.552], [5.402, 9.536, 20.032], [7.343, 5.573, 21.914], [9.385, 7.491, 17.657], [7.343, 0.324, 21.908], [5.594, 5.904, 23.725], [0.324, 3.044, 21.71], [3.841, 1.794, 23.294], [8.254, 5.671, 17.366], [2.09, 0.654, 23.711], [2.485, 2.046, 19.28], [5.589, 3.092, 23.678], [2.261, 9.715, 20.071], [2.1, 8.347, 23.657], [3.859, 8.296, 21.706], [0.336, 1.796, 23.293], [3.308, 6.232, 18.834], [3.85, 7.049, 23.294], [2.208, 5.135, 16.458], [9.096, 8.344, 23.671], [9.061, 4.226, 20.079], [2.096, 5.907, 23.717], [2.084, 3.094, 23.66], [5.595, 9.709, 22.19], [0.441, 9.984, 19.024], [9.092, 0.649, 23.719], [3.844, 0.324, 21.899], [5.6, 8.346, 23.669], [7.521, 5.383, 19.232], [6.929, 2.2, 19.675], [5.595, 4.458, 22.202], [3.863, 8.724, 17.984], [3.804, 3.588, 19.543], [4.385, 0.957, 17.105], [0.4, 3.175, 19.54], [5.586, 0.649, 23.717], [4.163, 3.624, 17.554], [6.082, 6.981, 19.513], [7.339, 1.795, 23.301], [0.062, 4.084, 17.714], [9.091, 9.708, 22.192], [10.286, 1.388, 19.229], [9.098, 5.902, 23.723], [3.849, 3.045, 21.713], [2.098, 1.579, 13.391], [3.847, 5.571, 21.909], [3.556, 0.354, 18.955], [2.115, 10.071, 14.986], [5.756, 4.296, 20.069], [7.16, 3.938, 15.119], [9.082, 3.092, 23.677], [7.337, 3.042, 21.716], [2.093, 9.713, 22.186], [7.369, 3.412, 18.213], [0.341, 5.57, 21.908], [4.29, 7.708, 19.714], [5.026, 1.802, 19.599], [8.158, 0.066, 16.845], [0.784, 7.874, 18.513], [5.246, 9.435, 15.523], [7.356, 0.5, 18.688], [2.218, 6.989, 17.37], [2.019, 4.347, 20.12], [0.339, 8.295, 21.708], [7.347, 7.049, 23.3], [8.652, 3.676, 16.526], [7.349, 8.293, 21.711], [4.001, 6.917, 14.231], [3.818, 9.27, 11.157], [3.431, 7.64, 15.778], [9.851, 9.566, 17.292], [2.264, 2.08, 16.11], [5.011, 5.516, 14.662], [4.24, 8.815, 16.461], [0.258, 6.527, 16.475], [5.765, 4.027, 14.242], [9.133, 9.587, 20.09], [2.651, 6.647, 13.164], [4.727, 2.793, 14.87], [1.954, 0.484, 16.201], [7.881, 9.345, 15.018], [8.654, 7.065, 19.475], [4.715, 0.542, 12.08], [3.872, 2.404, 16.403], [10.14, 4.266, 15.278], [5.016, 7.838, 13.457], [6.475, 10.107, 14.568], [7.574, 8.576, 17.602], [6.752, 0.998, 15.424]]}, "structure_after_r2SCAN": {"cell_angstrom": [10.5, 10.5, 29.0], "elements": "O O O O O O Si Si Si O O O Si O Si Si Si Si O O O O O Si O O O Si O O Si O O O Si O O O Si O O Si O O O O O Si Si O Si O O O O O Si O O Si O Si O Si Si Si O O Si O O O O Hf Hf O Hf Hf O O Hf O O O Hf O O O O O O O Hf O Hf O O O O O Hf Hf O O O Hf Hf Hf O Hf O Hf O O O Hf O Hf O O O O O Hf O O O O O Hf O O Hf O Hf O O O Hf O O Hf Hf O V Be O O O O Be O V O O O Be O O Be V O O V O O", "tags": "1100110000001101000110000111010110110110110000010000101110000101010101111222211212222121212221212122212221121111211212122121111222121111111122121111111111111111111111", "positions_angstrom": [[3.131, 4.155, 13.13], [3.174, 5.52, 10.794], [2.245, 6.961, 6.061], [9.739, 0.756, 5.275], [0.309, 1.314, 10.969], [7.248, 10.227, 10.091], [4.377, 3.445, 6.843], [8.325, 4.834, 6.623], [2.793, 5.748, 6.99], [3.972, 4.904, 6.21], [1.731, 2.239, 8.913], [9.006, 8.667, 5.602], [3.184, 2.624, 12.538], [1.117, 9.824, 12.546], [6.05, 4.673, 8.851], [7.726, 0.334, 11.506], [5.438, 9.182, 6.679], [8.047, 7.608, 6.4], [8.058, 1.578, 7.046], [2.391, 2.928, 11.172], [3.863, 7.972, 10.502], [2.16, 9.079, 7.812], [0.265, 2.458, 6.851], [9.608, 6.411, 8.634], [4.755, 3.789, 8.403], [7.004, 3.942, 9.963], [0.851, 5.384, 12.101], [10.659, 10.252, 11.324], [3.973, 8.956, 6.004], [8.842, 4.344, 11.939], [6.451, 1.424, 6.923], [7.85, 1.947, 11.454], [4.618, 1.999, 12.307], [10.213, 9.863, 7.482], [10.116, 4.948, 11.149], [10.615, 3.786, 10.154], [1.187, 9.284, 5.404], [5.506, 6.018, 9.57], [1.192, 4.924, 16.274], [9.506, 5.06, 7.736], [9.528, 6.136, 10.217], [2.477, 5.374, 12.241], [5.422, 9.258, 8.322], [1.712, 4.614, 7.462], [3.032, 2.526, 6.729], [6.487, 8.022, 6.273], [5.645, 2.652, 6.211], [3.968, 6.56, 9.801], [9.346, 2.083, 6.185], [3.34, 6.514, 8.302], [2.411, 8.58, 6.276], [6.914, 4.845, 7.47], [3.702, 9.959, 12.62], [8.411, 7.38, 8.008], [0.512, 9.425, 9.975], [9.121, 10.101, 11.839], [1.111, 2.537, 10.335], [0.404, 7.352, 8.405], [8.251, 6.157, 5.686], [1.647, 2.975, 7.484], [6.047, 0.08, 6.12], [2.344, 10.455, 13.432], [5.942, 1.275, 8.456], [7.54, 3.526, 11.421], [10.173, 9.781, 5.861], [5.816, 10.43, 9.349], [8.738, 3.546, 5.702], [4.763, 10.474, 10.571], [0.667, 8.96, 8.426], [6.435, 3.937, 12.574], [6.577, 10.537, 12.677], [9.588, 1.819, 16.426], [2.469, 0.045, 17.638], [2.686, 4.503, 22.13], [9.683, 4.496, 22.136], [0.934, 0.361, 21.838], [0.939, 7.086, 23.231], [7.916, 8.867, 19.474], [5.973, 9.577, 19.96], [7.937, 5.612, 21.851], [9.95, 7.524, 17.58], [7.937, 0.363, 21.845], [6.188, 5.942, 23.662], [0.918, 3.083, 21.647], [4.435, 1.833, 23.231], [8.819, 5.701, 17.298], [2.684, 0.693, 23.648], [3.076, 2.076, 19.237], [6.183, 3.131, 23.615], [2.843, 9.745, 20.017], [2.694, 8.386, 23.594], [4.453, 8.335, 21.642], [0.93, 1.834, 23.23], [3.88, 6.268, 18.776], [4.444, 7.088, 23.23], [2.778, 5.179, 16.352], [9.69, 8.383, 23.608], [9.661, 4.288, 20.013], [2.69, 5.946, 23.654], [2.677, 3.133, 23.597], [6.189, 9.748, 22.126], [1.006, 10.017, 18.988], [9.686, 0.688, 23.656], [4.438, 0.363, 21.836], [6.194, 8.384, 23.606], [8.099, 5.417, 19.164], [7.525, 2.223, 19.612], [6.189, 4.497, 22.139], [4.433, 8.75, 17.918], [4.393, 3.616, 19.485], [4.92, 0.994, 17.042], [0.979, 3.225, 19.478], [6.18, 0.688, 23.654], [4.703, 3.661, 17.49], [6.65, 7.018, 19.436], [7.933, 1.834, 23.238], [0.641, 4.107, 17.628], [9.685, 9.747, 22.129], [10.865, 1.437, 19.173], [9.692, 5.941, 23.66], [4.443, 3.084, 21.65], [2.258, 1.58, 13.355], [4.441, 5.61, 21.846], [4.138, 0.386, 18.91], [2.31, 10.098, 14.985], [6.351, 4.324, 19.998], [7.646, 3.988, 15.068], [9.676, 3.131, 23.614], [7.931, 3.081, 21.653], [2.687, 9.752, 22.122], [7.99, 3.432, 18.159], [0.935, 5.609, 21.845], [4.864, 7.742, 19.649], [5.623, 1.832, 19.521], [8.722, 0.103, 16.753], [1.327, 7.903, 18.454], [5.702, 9.457, 15.421], [7.929, 0.533, 18.598], [2.755, 7.007, 17.332], [2.608, 4.384, 20.054], [0.933, 8.334, 21.645], [7.941, 7.088, 23.237], [9.199, 3.714, 16.426], [7.943, 8.332, 21.648], [4.318, 6.897, 14.181], [3.961, 9.258, 11.195], [3.871, 7.72, 15.704], [10.413, 9.621, 17.24], [2.742, 2.102, 16.086], [5.374, 5.532, 14.663], [4.735, 8.842, 16.396], [0.818, 6.545, 16.409], [6.192, 4.072, 14.271], [9.696, 9.629, 20.027], [2.89, 6.641, 13.211], [5.19, 2.797, 14.823], [2.343, 0.526, 16.191], [8.356, 9.415, 14.919], [9.219, 7.106, 19.394], [4.886, 0.528, 12.117], [4.354, 2.425, 16.373], [10.701, 4.298, 15.19], [5.298, 7.786, 13.327], [6.931, 10.183, 14.521], [8.145, 8.616, 17.522], [7.211, 1.053, 15.403]]}, "run_times": ["melt and quench of 2 cells with the learned potential PET-MAD, 64 runs (166 atoms): 1,975 to 5,824 s each on 4 vCPUs (AMD EPYC, Intel Xeon).", "r²SCAN relaxation, 127 runs (166 atoms): 112 to 1,187 s each on 16 vCPUs (AMD EPYC, Intel Xeon).", "HSE06 single point, 4 runs (166 atoms): 580 to 856 s each on 16 vCPUs (AMD EPYC, Intel Xeon)."]}